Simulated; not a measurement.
{"title": "On α-AlF₃(01-12) at its sixfold site, AlCl(CH₃)₂ hands one CH₃ to one Al atom that has 1 already, and leaves with one of the surface's halogen atoms", "sort": "barrier of a ligand exchange", "process": "A model of a step in thermal atomic layer etching. Materials and reagents are varied systematically, so this pair needn't be a known or workable etch.", "equation": "F* + AlCl(CH₃)₂ → CH₃* + AlFCl(CH₃)", "notation": "A star marks what is bound to the surface. Each gas is the one written molecule, though some would condense or form dimers, as those of Al and Ga do strongly.", "surface": "α-AlF₃(01-12) at its sixfold site. The reacting atom is one of the top Al atoms, chosen for its bonds to F. Before any exchange it has 6 F as neighbours, of which 1 F is terminal. Only paths that hand the ligand to that atom were searched. It already carries 1 CH₃ in place of as many of the surface's F, in the lowest form that a search with the potential and DFT's relaxations found.", "series": [{"series": "On fluorides and fluorinated surfaces, AlCl(CH₃)₂ hands one CH₃ to a metal atom that has 1 already, and leaves with one of the surface's halogen atoms", "what_changes": "the surface", "here": "α-AlF₃(01-12) at its sixfold site"}, {"series": "On surfaces of AlF₃, AlCl(CH₃)₂ hands one CH₃ to a metal atom that has 1 already, and leaves with one of the surface's halogen atoms", "what_changes": "the face or the site", "here": "α-AlF₃(01-12) at its sixfold site"}, {"series": "On α-AlF₃(01-12) at its sixfold site, AlCl(CH₃)₂ hands one CH₃ after another to one Al atom", "what_changes": "the number that the atom has already", "here": 1}], "method": {"slab": "The slab was cut from the crystal, at r²SCAN+rVV10's lattice, as a stoichiometric and nonpolar one whose ending the learned potential PET-MAD chose. Both its sides were relaxed in r²SCAN+rVV10 before its lowest atoms were held. For this record DFT relaxed all but the 56 held atoms of the slab's 195 (Al₄₈CH₃F₁₄₃), in a periodic cell of 13.87 by 13.87 Å at 88° (1.92 nm²) that is 27.5 Å high.", "dft": "Plane-wave PAW DFT, with a cutoff of 570 eV (around which the plane waves fade out), the Γ point alone, Gaussian smearing of 0.02 eV and a dipole correction. Each gas is one molecule in a box, at the same cutoff. Structures were converged on r²SCAN+rVV10's own forces, to 0.03 eV/Å unless a doubt says otherwise, by our optimiser, in which a learned potential only chooses the next point. Each energy is then a single point with a search for lower electronic states, magnetic ones included. The values in HSE06-D3(BJ), rev-vdW-DF2, RPBE and ωB97M-V are such single points on r²SCAN+rVV10's structures, and not those methods' own minima or saddles. RPBE has no dispersion term, so can put a state that dispersion binds, as it does a large adsorbed molecule, far too high.", "search": "Paths were searched with the potential PET-MAD (PET-MAD-S 1.6, learned from r²SCAN without spin), with D3(BJ) added. From 32 choices of reacting atoms it relaxed 221 poses with the bonds half made, tried to climb from 35 of them to saddles, and drove the bonds from 20 other starts, and found 15 paths, repeats included. The choices were of these sorts: Al goes to a bridging F that isn't bonded to that Al atom; Al goes to a bridging F of the same Al atom; Al goes to a terminal F that isn't bonded to that Al atom. 2 of the lowest paths were then tried in DFT. The record gives one that runs downhill from the gas if there is one, and otherwise the lowest, preferring those without side reactions. Each saddle has a negative curvature in DFT, and was followed down on both sides. A lower path, or another reaction altogether, may exist. Any barrier between the gas and the path's start wasn't searched for in DFT. Where a path's products lie above its saddle, it was ranked mostly by their energy in the potential. The potential also searched for deeper bound states, from about 30 starts in which the ligand had already passed. In r²SCAN+rVV10, none had a rise to the products over 0.1 eV above the path's largest.", "zero_point_terms": "They are harmonic, from the vibrations of 15 atoms at and around the reacting bonds, with all the others held. None is given for a value whose free molecule isn't wholly among those atoms.", "warnings": "The optimiser's points go through the program's interface for dynamics, which can warn of a trajectory's energy whenever the search jumps to an unrelated structure. A real change of electronic state at a given structure shows against its single point, and is then listed as a doubt."}, "known_errors": ["This sort missed our check against the temperatures at which chlorosilanes begin to exchange Cl for F on fluoride powders, which tests only an order. Over 14 cases, the path's highest point over the free reagent in r²SCAN+rVV10 put 16 of 22 like pairs (73%) in the measured order, where the mark was 75% and chance gives 50%. No other reagent or sort of surface was tested. Si(CH₃)₄, which doesn't react, lay above SiCl₄ on 5 of the 5 fluorides that have both values, where the mark was 5 of 6. No single step's measured barrier was found.", "A search with twice the effort and another seed led DFT to a highest saddle or a product over 0.1 eV lower in 8 of 28 repeated cases (by up to 1.19 eV), and to another sort of outcome in 3. On bare oxides alone, it found a lower one in 4 of 7. A finer k-mesh changed 14 cases' energies by 0.003 eV on average (0.4% of their mean size), and by at most 0.01.", "Molecules and crystals passed our check of the changes between like cases, against measured or tabulated enthalpies, which include the vibrations that these energies lack. r²SCAN+rVV10's mean errors, with their shares of the enthalpies' mean size, were 0.17 eV (5%) for 19 sublimations of halides, 0.10 eV (9%) for 13 gaseous dimers and adducts, 0.31 eV (33%) for 9 gas reactions that each exchange two to four F for Cl (half of it from InF₃ alone) and 0.33 eV (35%) for 4 reactions that form gaseous acetylacetonates. In the first two groups its values mostly lie above the enthalpies. On r²SCAN+rVV10's structures the four shares were 4, 8, 50 and 52% in HSE06-D3(BJ); 11, 10, 39 and 46% in rev-vdW-DF2; 43, 42, 41 and 53% in RPBE; 4, 5, 35 and 24% in ωB97M-V.", "Energies are electronic ones, extrapolated to no smearing, with no zero-point, thermal or entropy terms and no spin–orbit coupling. They hold for this slab and coverage, and the slab's size wasn't varied for this case."], "doubts": ["Some of these results are doubtful; see the notes after them."], "reacting_bonds": {"site_and_mechanism": "Al goes to a bridging F of the same Al atom", "bonds_to_form": ["C202–Al18", "Al196–F117"], "bonds_to_break": ["Al196–C202"], "bonds_free_to_break_or_stay": ["F117–Al18"]}, "outcome": "One saddle was found on the path. The step's largest rise is from the path's start to the products apart.", "values": [{"quantity": "barrier", "definition": "The energy of the saddle less that of the path's start.", "eV": {"r²SCAN+rVV10": 2.19, "HSE06-D3(BJ)": 2.19, "rev-vdW-DF2": 2.1, "RPBE": 2.11, "ωB97M-V": 2.19}, "agreement": "The slab's 4 methods with dispersion span 0.09 eV, or 4% of r²SCAN+rVV10's value.", "zero_point_term_to_add_eV": {"r²SCAN+rVV10": -0.03}}, {"quantity": "saddle's energy from the gas", "definition": "The energy of the saddle less that of the reactants apart. It's negative where the saddle lies below the gas's level.", "eV": {"r²SCAN+rVV10": 0.01, "HSE06-D3(BJ)": 0.09, "rev-vdW-DF2": 0.23, "RPBE": 1.22, "ωB97M-V": 0.05}, "agreement": "The slab's 4 methods with dispersion agree on the sign, and span 0.22 eV."}, {"quantity": "reverse barrier", "definition": "The energy of the saddle less that of the path's end.", "eV": {"r²SCAN+rVV10": 0.54, "HSE06-D3(BJ)": 0.53, "rev-vdW-DF2": 0.53, "RPBE": 0.5, "ωB97M-V": 0.54}, "agreement": "The slab's 4 methods with dispersion span 0.01 eV, or 2% of r²SCAN+rVV10's value.", "zero_point_term_to_add_eV": {"r²SCAN+rVV10": -0.04}}, {"quantity": "largest rise", "definition": "Each method's own largest rise from one state to a later one, between the reactants and the products, among the states that it calculated. In r²SCAN+rVV10 it's from the path's start to the products apart.", "eV": {"r²SCAN+rVV10": 4.36, "HSE06-D3(BJ)": 4.19, "rev-vdW-DF2": 3.8, "RPBE": 2.74, "ωB97M-V": 4.26}, "agreement": "The slab's 4 methods with dispersion span 0.56 eV, or 13% of r²SCAN+rVV10's value."}, {"quantity": "adsorption energy", "definition": "The energy of the path's start less that of the reactants apart. It's negative where the gas binds. That state is a chemically bound adduct, with Al196–F178 formed. Only places near the reacting sites were searched.", "eV": {"r²SCAN+rVV10": -2.18, "HSE06-D3(BJ)": -2.1, "rev-vdW-DF2": -1.87, "RPBE": -0.89, "ωB97M-V": -2.14}, "agreement": "The slab's 4 methods with dispersion agree on the sign, and span 0.31 eV, or 14% of r²SCAN+rVV10's value. RPBE, without dispersion, has the same sign as r²SCAN+rVV10."}, {"quantity": "reaction energy", "definition": "The energy of the products apart less that of the reactants apart. It's negative where the step releases energy. The surface after was relaxed from this path's end, and may not be in its lowest form.", "eV": {"r²SCAN+rVV10": 2.18, "HSE06-D3(BJ)": 2.1, "rev-vdW-DF2": 1.93, "RPBE": 1.86, "ωB97M-V": 2.12}, "agreement": "The slab's 4 methods with dispersion agree on the sign, and span 0.25 eV, or 11% of r²SCAN+rVV10's value. RPBE, without dispersion, has the same sign as r²SCAN+rVV10."}, {"quantity": "reaction energy before anything leaves", "definition": "The energy of the path's end less that of the reactants apart.", "eV": {"r²SCAN+rVV10": -0.53, "HSE06-D3(BJ)": -0.44, "rev-vdW-DF2": -0.3, "RPBE": 0.73, "ωB97M-V": -0.49}, "agreement": "The slab's 4 methods with dispersion agree on the sign, and span 0.23 eV, or 43% of r²SCAN+rVV10's value. RPBE, without dispersion, has the opposite sign to r²SCAN+rVV10."}, {"quantity": "desorption energy of what leaves", "definition": "The energy of the products apart less that of the path's end. It includes the surface's relaxation afterwards, and no barrier to it was searched for.", "eV": {"r²SCAN+rVV10": 2.71, "HSE06-D3(BJ)": 2.54, "rev-vdW-DF2": 2.23, "RPBE": 1.13, "ωB97M-V": 2.61}, "agreement": "The slab's 4 methods with dispersion agree on the sign, and span 0.48 eV, or 18% of r²SCAN+rVV10's value. RPBE, without dispersion, has the same sign as r²SCAN+rVV10."}, {"quantity": "reaction energy once the surface has settled", "definition": "The same equation's energy, with the surface after in the lowest form that a separate search found for the ligand on that atom. It was relaxed by DFT, at a cutoff of 570 eV throughout, and no path to it was calculated. This record's doubts don't cover that form. With 2 CH₃, a form with a ligand on a neighbouring atom may lie lower.", "eV": {"r²SCAN+rVV10": 1.18, "rev-vdW-DF2": 1.0, "RPBE": 0.96, "HSE06-D3(BJ)": 1.07, "ωB97M-V": 1.15}, "agreement": "The slab's 4 methods with dispersion agree on the sign, and span 0.18 eV, or 15% of r²SCAN+rVV10's value. RPBE, without dispersion, has the same sign as r²SCAN+rVV10."}], "notes": ["The potential also found a route to the products apart with no saddle, whose top it puts at +1.1 eV, so the gas may be able to leave without crossing this one.", "No rate is given, since the barrier or the vibrations that were calculated don't support one."], "states": {"about": "All of these are r²SCAN+rVV10's, unless a key names another method. An atom's number is its place in the cell, and a bonded neighbour is any atom within about 1.3 times the sum of the covalent radii, which at a saddle can be a mere contact. Energies count from the surface before the step, with any arriving gas far away. An imaginary wavenumber is from DFT's curvature along a direction that the optimiser's model gave, so its size is a lower limit. Stiff vibrations are the harmonic ones above 1300 cm⁻¹, of the atoms around the reacting bonds alone. A slab's gap and edges are those of the whole thin slab at its k-points, surface states and underside included, so they aren't the material's own. Where a molecule has no bound empty level, its LUMO is a state of its box. The dipole is the whole cell's, and is positive where its positive end is on top.", "in_order": [{"state": "the surface before the step", "is": "a minimum", "lengths_Å": {"F117–Al18": 1.87}, "bonded_neighbours_Å": {"Al18": "F65 1.86, F117 1.87, F105 1.87, F104 1.89, F61 1.98, C192 1.95", "F117": "Al29 1.75, Al18 1.87"}, "bader_charges_e": {"Al18": 2.59, "F117": -0.9}, "gap_eV": {"r²SCAN+rVV10": 4.85, "HSE06-D3(BJ)": 5.81}, "band_edges_from_the_vacuum_eV": {"r²SCAN+rVV10": {"highest_filled": -8.05, "lowest_empty": -3.2}, "HSE06-D3(BJ)": {"highest_filled": -8.76, "lowest_empty": -2.94}}, "dipole_e_Å": 0.25}, {"state": "the arriving gas", "is": "a molecule of AlC₂H₆Cl", "lengths_Å": {"Al196–C202": 1.94}, "stiff_vibrations_per_cm": [1443, 1444, 3019, 3086, 3107], "bonded_neighbours_Å": {"Al196": "C202 1.94, C198 1.94, Cl197 2.11", "C202": "H203 1.09, H204 1.09, H205 1.09, Al196 1.94"}, "bader_charges_e": {"Al196": 2.36, "C202": -0.77}, "homo_lumo_gap_eV": {"r²SCAN+rVV10": 5.82, "HSE06-D3(BJ)": 6.49}}, {"state": "the path's start", "is": "a minimum", "energy_eV": -2.18, "lengths_Å": {"C202–Al18": 4.65, "Al196–F117": 4.08, "Al196–C202": 1.94, "F117–Al18": 1.89}, "stiff_vibrations_per_cm": [1451, 1459, 3005, 3080, 3094], "bonded_neighbours_Å": {"Al18": "F105 1.84, F65 1.87, F104 1.89, F117 1.89, F61 1.98, C192 1.95", "F117": "Al29 1.75, Al18 1.89", "Al196": "F178 1.83, C198 1.93, C202 1.94, Cl197 2.30", "C202": "H203 1.09, H204 1.09, H205 1.10, Al196 1.94"}, "bader_charges_e": {"Al18": 2.59, "F117": -0.9, "Al196": 2.43, "C202": -0.76, "sum over the atoms from the gas": 0.09}, "gap_eV": {"r²SCAN+rVV10": 4.38, "HSE06-D3(BJ)": 5.27}, "dipole_e_Å": 0.6, "other_bonds_since_the_reactants": "Al17–Cl197 and F178–Al196 formed"}, {"state": "the saddle", "is": "a saddle", "energy_eV": 0.01, "lengths_Å": {"C202–Al18": 2.66, "Al196–F117": 1.95, "Al196–C202": 2.01, "F117–Al18": 3.5}, "angles_deg": {"Al196–C202–Al18": 107, "F117–Al18–C202": 49, "C202–Al196–F117": 84, "Al18–F117–Al196": 82}, "imaginary_wavenumber_per_cm": 92, "stiff_vibrations_per_cm": [1419, 1485, 2982, 3014, 3124], "bonded_neighbours_Å": {"Al18": "F105 1.77, F104 1.80, F65 1.81, C192 1.97", "F117": "Al29 1.73, Al196 1.95", "Al196": "C198 1.94, C202 2.01, F117 1.95, F178 1.99, Cl197 2.36", "C202": "H204 1.09, H203 1.10, H205 1.10, Al196 2.01"}, "bader_charges_e": {"Al18": 2.56, "F117": -0.91, "Al196": 2.47, "C202": -0.7}, "gap_eV": {"r²SCAN+rVV10": 4.5, "HSE06-D3(BJ)": 5.38}, "dipole_e_Å": 0.92, "other_bonds_since_the_reactants": "Al17–Cl197 and F178–Al196 formed, and Al18–F61 parted"}, {"state": "the path's end", "is": "a minimum", "energy_eV": -0.53, "lengths_Å": {"C202–Al18": 1.97, "Al196–F117": 1.83, "Al196–C202": 3.02, "F117–Al18": 3.46}, "stiff_vibrations_per_cm": [1460, 1487, 3018, 3067, 3117], "bonded_neighbours_Å": {"Al18": "F104 1.80, F65 1.88, F105 1.95, C202 1.97, C192 2.14", "F117": "Al29 1.81, Al196 1.83", "Al196": "F178 1.79, F117 1.83, C198 1.91, Cl197 2.20", "C202": "H204 1.09, H205 1.09, H203 1.10, Al18 1.97"}, "bader_charges_e": {"Al18": 2.53, "F117": -0.91, "Al196": 2.49, "C202": -0.69}, "gap_eV": {"r²SCAN+rVV10": 5.33, "HSE06-D3(BJ)": 6.21}, "dipole_e_Å": 1.36, "other_bonds_since_the_reactants": "Al16–C192, Al17–Cl197 and F178–Al196 formed, and Al18–F61 parted"}, {"state": "the surface after the step", "is": "a minimum", "lengths_Å": {"C202–Al18": 1.95}, "stiff_vibrations_per_cm": [1431, 1450, 3007, 3063, 3100], "bonded_neighbours_Å": {"Al18": "F104 1.80, F65 1.88, F105 2.00, C202 1.95, C192 2.09", "C202": "H203 1.09, H204 1.09, H205 1.10, Al18 1.95"}, "bader_charges_e": {"Al18": 2.53, "C202": -0.69}, "gap_eV": {"r²SCAN+rVV10": 5.03, "HSE06-D3(BJ)": 5.94}, "band_edges_from_the_vacuum_eV": {"r²SCAN+rVV10": {"highest_filled": -8.08, "lowest_empty": -3.05}, "HSE06-D3(BJ)": {"highest_filled": -8.73, "lowest_empty": -2.79}}, "dipole_e_Å": 0.68, "other_bonds_since_the_reactants": "Al16–C192 formed, and Al18–F61 parted"}, {"state": "the leaving gas", "is": "a molecule of AlCH₃ClF", "lengths_Å": {"Al196–F117": 1.64}, "bonded_neighbours_Å": {"F117": "Al196 1.64", "Al196": "F117 1.64, C198 1.92, Cl197 2.09"}, "bader_charges_e": {"F117": -0.89, "Al196": 2.44}, "homo_lumo_gap_eV": {"r²SCAN+rVV10": 6.88, "HSE06-D3(BJ)": 7.41}}]}, "structures": {"about": "Positions in Å of the reacting groups and the atoms that hold them, with the vacuum along +z. The minima and saddles are r²SCAN+rVV10's. The slab is periodic in its plane, so two bonded atoms may be printed a cell apart.", "the path's start": "Al17 7.36 0.37 14.77; Al18 10.84 0.44 15.00; Al29 10.66 -3.04 14.53; F61 11.08 0.00 13.08; F65 12.66 0.02 15.05; F104 11.23 2.17 14.34; F105 9.10 0.62 14.47; F117 10.52 -1.42 15.17; F178 6.97 -2.80 16.53; C192 10.82 1.04 16.85; Al196 7.65 -1.98 18.02; Cl197 7.65 0.11 17.07; C198 6.25 -1.99 19.35; H199 6.05 -3.00 19.72; H200 6.51 -1.38 20.21; H201 5.31 -1.59 18.95; C202 9.47 -2.65 18.19; H203 10.18 -2.14 17.53; H204 9.85 -2.53 19.20; H205 9.52 -3.72 17.97", "the saddle": "Al17 7.42 0.28 14.84; Al18 10.94 1.03 15.54; Al29 10.66 -3.28 14.50; F61 11.14 -0.12 12.95; F65 12.51 0.19 15.21; F104 11.21 2.14 14.15; F105 9.37 0.47 14.94; F117 10.29 -2.39 15.93; F178 7.80 -2.82 16.47; C192 11.12 2.48 16.85; Al196 9.18 -1.74 17.40; Cl197 7.53 -0.08 17.11; C198 9.00 -2.85 18.98; H199 9.51 -3.80 18.82; H200 9.44 -2.39 19.87; H201 7.96 -3.09 19.20; C202 10.71 -0.47 17.71; H203 11.57 -0.22 17.07; H204 10.49 0.39 18.34; H205 11.26 -1.18 18.36", "the path's end": "Al17 7.48 0.34 14.80; Al18 11.00 1.16 15.69; Al29 10.62 -3.22 14.51; F61 11.17 -0.20 12.93; F65 12.61 0.28 15.25; F104 11.19 2.05 14.14; F105 9.29 0.59 14.93; F117 10.12 -2.18 15.90; F178 7.61 -2.96 16.53; C192 11.33 3.04 16.65; Al196 8.91 -1.98 17.26; Cl197 7.68 -0.15 17.19; C198 9.50 -2.74 18.90; H199 10.18 -3.58 18.71; H200 10.03 -2.03 19.54; H201 8.65 -3.14 19.46; C202 10.97 0.23 17.42; H203 11.90 0.54 17.92; H204 10.17 0.52 18.10; H205 11.08 -0.86 17.42"}, "notes_on_the_results": {"doubts": ["This path leaves the surface 1.00 eV above its lowest form, so its reaction energy, and any rise to its products, overstate what the exchange has to cost."]}, "run_times": ["search for low forms with the learned potential PET-MAD and D3(BJ), 2 runs (195 to 198 atoms): 3,559 to 3,976 s each on 16 vCPUs (AMD EPYC).", "r²SCAN+rVV10 relaxation, with the learned potential PET-MAD choosing the steps, 11 runs (192 to 205 atoms): 77 to 821 s each on 16 vCPUs (AMD EPYC, AMD EPYC 9755, Intel Xeon).", "r²SCAN+rVV10 single point, with a search for lower electronic states, 14 runs (192 to 205 atoms): 87 to 363 s each on 16 vCPUs (AMD EPYC, AMD EPYC 9755, Intel Xeon, Intel Xeon 6975P-C, Intel Xeon Platinum 8259CL).", "search for a molecule's low forms with the learned potential OrbMol-v2, 2 runs (7 to 10 atoms): 16 to 21 s each on 8 vCPUs (AMD EPYC).", "search for the step's paths with the learned potential PET-MAD and D3(BJ) (205 atoms): 11,198 s on 16 vCPUs (AMD EPYC).", "r²SCAN+rVV10 relaxation of a molecule in the DFT code, with the learned potential PET-MAD choosing the steps, 3 runs (7 to 10 atoms): 19 to 43 s each on 8 vCPUs (AMD EPYC, AMD EPYC 9755).", "r²SCAN+rVV10 single point of a molecule in the DFT code, with a search for lower electronic states, 5 runs (7 to 10 atoms): 25 to 56 s each on 8 vCPUs (AMD EPYC, Intel Xeon).", "r²SCAN+rVV10 search for saddles and their ends in the DFT code, with the learned potential PET-MAD choosing the steps (205 atoms): 1,586 s on 16 vCPUs (AMD EPYC).", "rev-vdW-DF2 single point of a molecule in the DFT code, with a search for lower electronic states, 4 runs (7 to 10 atoms): 18 to 37 s each on 8 vCPUs (AMD EPYC).", "RPBE single point of a molecule in the DFT code, with a search for lower electronic states, 4 runs (7 to 10 atoms): 11 to 24 s each on 8 vCPUs (AMD EPYC, AMD EPYC 9755).", "HSE06-D3(BJ) single point of a molecule in the DFT code, with a search for lower electronic states, 4 runs (7 to 10 atoms): 32 to 42 s each on 8 vCPUs (AMD EPYC).", "ωB97M-V single point of a molecule in the DFT code, with a search for lower electronic states, 2 runs (7 to 10 atoms): 50 to 97 s each on 8 vCPUs (AMD EPYC, AMD EPYC 9755).", "rev-vdW-DF2 single point, with a search for lower electronic states, 4 runs (192 to 198 atoms): 57 to 131 s each on 16 vCPUs (AMD EPYC, Intel Xeon).", "RPBE single point, with a search for lower electronic states, 4 runs (192 to 198 atoms): 40 to 175 s each on 16 vCPUs (AMD EPYC, Intel Xeon).", "HSE06-D3(BJ) single point, with a search for lower electronic states, 2 runs (195 atoms): 19 s each on one H100.", "ωB97M-V single point, with a search for lower electronic states, 2 runs (195 atoms): 47 to 49 s each on one H100.", "rev-vdW-DF2 single points on 4 structures in the DFT code, with a search for lower electronic states (205 atoms): 369 s on 16 vCPUs (AMD EPYC).", "RPBE single points on 4 structures in the DFT code, with a search for lower electronic states (205 atoms): 287 s on 16 vCPUs (AMD EPYC).", "HSE06-D3(BJ) single points on 4 structures in the DFT code, with a search for lower electronic states (205 atoms): 86 s on one H100.", "ωB97M-V single points on 4 structures in the DFT code, with a search for lower electronic states (205 atoms): 200 s on one H100.", "r²SCAN+rVV10 force constants by finite differences in the DFT code, 5 runs (195 to 205 atoms): 751 to 2,638 s each on 16 vCPUs (AMD EPYC, AMD EPYC 9755).", "r²SCAN+rVV10 force constants by finite differences in the DFT code, 2 runs (7 to 10 atoms): 119 to 736 s each on 8 vCPUs (AMD EPYC, Intel Xeon).", "search for bound states with the learned potential PET-MAD and D3(BJ) (205 atoms): 529 s on 16 vCPUs (Intel Xeon).", "HSE06-D3(BJ) single point, with a search for lower electronic states, 2 runs (192 to 198 atoms): 16 to 21 s each on one H200.", "ωB97M-V single point, with a search for lower electronic states, 2 runs (192 to 198 atoms): 45 to 48 s each on one H200.", "r²SCAN+rVV10 relaxation of a molecule in the DFT code, with the learned potential OrbMol-v2 choosing the steps, 2 runs (7 to 10 atoms): 19 to 20 s each on 16 vCPUs (AMD EPYC).", "a run of the DFT code that needed more memory, 2 runs (7 to 10 atoms): 33 to 47 s each on 8 vCPUs (AMD EPYC).", "ωB97M-V single point of a molecule in the DFT code, with a search for lower electronic states, 2 runs (7 to 10 atoms): 16 to 17 s each on one H200."]}